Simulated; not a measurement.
{"formula": "Tl2Ni(H2P2O7)2·2H2O", "space_group": "P-1", "property": "electronic permittivity and Born charges", "method": {"name": "HSE06 perturbation theory, with the ions held, on the structure from r²SCAN+U+rVV10 (U = 2.4 eV on Ni), in its magnetic order", "program": "dft", "known_error": "In our tests of HSE06 on 15 magnetic insulators, beside four in which it gave no value or didn't finish, the electronic permittivity was typically 6% from the measured one, and no crystal's mean error was much over 10%, except in two compounds of Eu, whose values were 20 and 51% too high, but no tested crystal was molecular or hydrogen-bonded."}, "notes": ["The indices and the reflectance, at normal incidence, hold well below the gap and above the vibrations, and the polarisability is by Clausius and Mossotti's relation. A single permittivity is a mean over directions, and the single index and the reflectance follow from the mean electronic permittivity. The principal indices are listed lowest first, and the birefringence is their spread.", "Tensors have x along a and y in the plane of a and b, and a Born tensor is that of the atom at its site's listed position, with a row for each direction of the field. An element's sites are numbered in the structure's order.", "The structure's stability wasn't tested in HSE06.", "The values leave out spin–orbit coupling.", "The remaining notes are on the crystal's structure and ground state.", "In our tests on oxides of divalent Mn or Ni, the gap in r²SCAN with a U was mostly too narrow, by up to 1.8 eV.", "With spin–orbit coupling a gap in r²SCAN+U+rVV10 is usually too narrow, so it needn't be nearer the real one than the gap without.", "r²SCAN+U+rVV10 can choose the wrong magnetic order, or give one to a crystal that really has none."], "caution": "The crystal's structure or ground state is in some doubt; see the notes after the results.", "values": {"electronic_permittivity": 2.69, "refractive_index": 1.64, "principal_refractive_indices": [1.629, 1.638, 1.656], "birefringence": 0.027, "reflectance_below_the_gap": 0.059, "electronic_polarisability_Å3_per_formula_unit": 30.1, "electronic_permittivity_tensor": [[2.71, 0, 0.04], [0, 2.68, 0.01], [0.04, 0.01, 2.69]], "born_charges_e": [{"site": "Tl", "mean": 1.72, "tensor": [[1.77, -0.18, 0.09], [-0.2, 1.75, -0.04], [0.13, -0.08, 1.65]]}, {"site": "Ni", "mean": 2.1, "tensor": [[2.07, 0.02, 0.15], [-0.06, 2.19, 0.24], [0.08, 0.12, 2.03]]}, {"site": "H1", "mean": 0.63, "tensor": [[0.63, 0.36, 0.11], [0.4, 0.96, 0.17], [0.07, 0.09, 0.29]]}, {"site": "H2", "mean": 0.67, "tensor": [[0.37, -0.01, 0.04], [-0.03, 0.37, 0.21], [-0.04, 0.35, 1.26]]}, {"site": "H3", "mean": 0.84, "tensor": [[0.45, -0.09, 0.33], [-0.23, 0.51, -0.57], [0.42, -0.18, 1.58]]}, {"site": "H4", "mean": 0.92, "tensor": [[1.95, 0.73, 0.04], [0.42, 0.5, 0.02], [0.06, 0.01, 0.33]]}, {"site": "P1", "mean": 3.52, "tensor": [[3.75, -0.28, -0.13], [0.09, 3.43, 0.19], [0.13, -0.18, 3.38]]}, {"site": "P2", "mean": 3.56, "tensor": [[3.5, -0.16, 0.16], [0.02, 3.75, -0.31], [-0.25, 0.1, 3.41]]}, {"site": "O1", "mean": -1.18, "tensor": [[-1.07, -0.18, -0.13], [-0.16, -1.2, -0.02], [-0.02, -0.06, -1.27]]}, {"site": "O2", "mean": -1.8, "tensor": [[-3.05, 0.42, 0], [0.36, -1.02, -0.03], [-0.02, -0.06, -1.31]]}, {"site": "O3", "mean": -1.7, "tensor": [[-1.53, 0.02, -0.08], [-0.1, -1.93, -0.59], [-0.17, -0.4, -1.62]]}, {"site": "O4", "mean": -1.76, "tensor": [[-1.28, 0.14, -0.26], [0.02, -2.28, 0.67], [-0.12, 0.45, -1.71]]}, {"site": "O5", "mean": -1.71, "tensor": [[-2.01, -0.09, -0.53], [-0.05, -1.15, -0.01], [-0.43, 0.01, -1.96]]}, {"site": "O6", "mean": -1.56, "tensor": [[-1.11, -0.33, 0], [-0.29, -1.92, 0.67], [-0.07, 0.55, -1.65]]}, {"site": "O7", "mean": -1.59, "tensor": [[-1.34, -0.05, -0.09], [-0.03, -1.94, -0.52], [-0.04, -0.62, -1.5]]}, {"site": "O8", "mean": -1.62, "tensor": [[-2.05, -0.3, 0.38], [-0.18, -0.92, 0.03], [0.33, -0.04, -1.88]]}]}, "structure": {"cell": {"a": 6.87, "b": 7.221, "c": 7.588, "alpha": 80.85, "beta": 70.3, "gamma": 85.49}, "sites": [["Tl", "2i", 0.4102, 0.7844, 0.1981], ["Ni", "1a", 0, 0, 0], ["H", "2i", 0.1117, 0.3312, 0.803], ["H", "2i", 0.1097, 0.1931, 0.6603], ["H", "2i", 0.2406, 0.4681, 0.0513], ["H", "2i", 0.4118, 0.2279, 0.4342], ["P", "2i", 0.1488, 0.2286, 0.2713], ["P", "2i", 0.2689, 0.7027, 0.7372], ["O", "2i", 0.0406, 0.2244, 0.7886], ["O", "2i", 0.0946, 0.7324, 0.6346], ["O", "2i", 0.1842, 0.1104, 0.1162], ["O", "2i", 0.2368, 0.51, 0.8527], ["O", "2i", 0.2238, 0.1455, 0.432], ["O", "2i", 0.2496, 0.4238, 0.184], ["O", "2i", 0.2627, 0.8629, 0.8436], ["O", "2i", 0.4651, 0.7058, 0.558]], "relaxed_in": "r²SCAN+U+rVV10 (U = 2.4 eV on Ni)", "starting_structure": "a calculated one from the Materials Project"}, "ground_state": {"method": "r²SCAN+U+rVV10", "program": "dft", "energy_above_hull_meV_per_atom": 0, "magnetic_order": "ferromagnetic", "kind_of_order_is_decided_in_this_method": false}, "notes_on_the_results": {"notes": ["The remaining notes are on the crystal's structure and ground state.", "The crystal's strongest bonds, judged by their lengths, formed layers before its relaxation, and now form a three-dimensional network.", "The magnetic order is undecided, since the lowest states are too close to rank with confidence.", "The gap depends on the order: in r²SCAN+U+rVV10 and on the same k-points, another state, with opposed spins and no net moment, has a gap that is 0.06 eV wider."]}, "run_times": {"this_property": ["HSE06 single point (31 atoms, 8 k-points, spin-polarised): 29 s on 16 vCPUs (AMD EPYC).", "HSE06 DFPT permittivity and Born charges with their ground state (31 atoms, 8 k-points, further k-points of its own for the field's response, spin-polarised): 7.8 min on 16 vCPUs (AMD EPYC).", "Together these used 2.2 vCPU-hours."]}}